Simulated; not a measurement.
{"formula": "ScVO3", "space_group": "R-3", "property": "refractive index and optical absorption", "method": {"name": "r²SCAN+U by independent particles, moved to HSE06's gap, without excitons, local fields, phonons or spin–orbit coupling", "program": "dft", "known_error": "We have no test on magnets, and in our tests on 54 other crystals with direct gaps over 1.2 eV, it missed the refractive index measured below the gap by 3% on average."}, "notes": ["The onsets share the error of HSE06's gap. In our tests on seven magnetic oxides of Ti or V, HSE06's gap was 0.9 to 2.2 eV wider than the measured one.", "The remaining notes are on the crystal's structure and ground state.", "In our tests on oxides, the gap in r²SCAN with a U missed measured ones by 0.5 eV on average, and was about as often too wide as too narrow.", "r²SCAN+U can choose the wrong magnetic order, or give one to a crystal that really has none."], "caution": "Some of these results are doubtful; see the notes after them.", "structure": {"cell": {"a": 5.197, "c": 14.026}, "sites": [["Sc", "6c", 0, 0, 0.1405], ["V", "6c", 0, 0, 0.3491], ["O", "18f", 0.0092, 0.3042, 0.2522]], "relaxed_in": "r²SCAN+U (U = 1 eV on V)", "starting_structure": "a calculated one from the Alexandria database"}, "values": {"refractive_index_at_long_wavelengths": 2.14, "electronic_permittivity": 4.56, "refractive_index_at_589_nm": 2.23, "refractive_index_at_589_nm_by_polarisation": {"across c": 2.28, "along c": 2.13}, "birefringence_at_long_wavelengths": 0.102, "birefringence_at_589_nm": 0.144, "abbe_number": 11, "onset_of_direct_absorption_at_1_per_μm_eV": 2.81, "onset_above_band_gap_eV": 0.11, "onset_of_direct_absorption_at_10_per_μm_eV": 3.05, "direct_absorption_at_589_nm_per_μm": 0, "efficiency_of_an_ideal_solar_cell_0.5_μm_thick_by_direct_absorption_percent": 6.2}, "ground_state": {"method": "r²SCAN+U", "program": "dft", "energy_above_hull_meV_per_atom": 46, "magnetic_order": "ferromagnetic", "kind_of_order_is_decided_in_this_method": false}, "notes_on_the_results": {"notes": ["Every transition is moved up by 1.55 eV, which makes the least direct gap 2.80 eV, as in HSE06. The band gap in HSE06 is 2.70 eV, and without phonons nothing is absorbed between the two.", "The transition across r²SCAN+U's least direct gap, at Γ, is weak: its Kane energy 2|p|²/m is 0.20 eV, as a mean over polarisations (0.29 across c and 0.00 along c). That is summed over the 2 transitions within about 0.03 eV of the lowest. No transition at that point up to 3.0 eV higher has a mean Kane energy of 1 eV.", "Some polarisation reaches 1 per μm at 2.80 eV, and at 2.98 eV all of them do, a spread of 0.17 eV. By axis, it is first reached at 2.80 eV across c and 2.98 eV along c.", "Up to 10 eV, the mean ε₂, smoothed, has peaks of 2.6 at 3.2 eV, 0.93 at 4.8 eV, 1.5 at 5.8 eV and 7.5 at 7.9 eV.", "Sunlight (AM1.5G) offers 3.9 mA/cm² above the band gap of 2.70 eV, of which a film 500 nm thick on a mirror, with no reflection at its front, absorbs 2.8 by direct transitions. With only the radiative loss of a perfect absorber with that gap, a film's efficiency would be 6.2%. That is as uncertain as the absorption near the edge.", "The shift exceeds the gap that it corrects, so the strength of the absorption near the edge is uncertain. Where that absorption is strong, the index is uncertain too, even at long wavelengths. In a magnet one shift for all transitions is crude, and those within an ion's own shell, which colour many such crystals, are missing.", "The remaining notes are on the crystal's structure and ground state.", "Another structure of this formula, one from the Materials Project in space group Pnma, lies 11 meV per atom below the crystal.", "The magnetic order is undecided, since the lowest states are too close to rank with confidence.", "The gap depends on the order: in r²SCAN+U and on the same k-points, another state, with opposed spins and no net moment, has a gap that is 0.26 eV wider."]}, "run_times": {"this_property": ["HSE06 single point with band energies (10 atoms, 4×4×4 k-mesh, bands at 1 k-point, spin-polarised): 23 s on 16 vCPUs (AMD EPYC).", "r²SCAN+U single point with independent-particle optics, 2 runs (10 atoms, 8×8×8 k-mesh, spin-polarised): 18 s (1 k-point for the optics, 33 empty bands) and 3.5 min (47 empty bands) on 16 vCPUs (AMD EPYC).", "Together these used 66 vCPU-minutes."]}}